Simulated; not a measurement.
{"formula": "Dy5(BO3)2F9", "space_group": "C2/c", "property": "effective masses", "method": {"name": "r²SCAN without spin–orbit coupling or phonons, as the bare bands' conductivity masses, averaged over each edge's carriers at 300 K", "program": "Our DFT code and BoltzTraP2 26.3.1"}, "notes": ["A carrier's mass is the harmonic mean over directions.", "The distance to the next band is the least at one k-point, among the states within 0.1 eV of the edge.", "Real 4f levels, which are left out, can lie within the gap, and then take the place of a band edge.", "Values are capped at 50 mₑ. A heavier mass is only rough, and the interpolation's noise can make it far too light.", "Coordinates of k are in the reciprocal axes of the conventional cell.", "The remaining notes are on the crystal's structure and ground state.", "Dy is calculated as trivalent, with its 4f electrons held in the core, so their moment and levels are left out. Its PAW file is pslibrary's, regenerated with an added f projector that was set by agreement with VASP.", "The gap in r²SCAN is usually too narrow, but the 4f levels that are left out, above all Pr's and Tb's, can really lie inside a wide gap, and make the real one narrower still."], "caution": "Some of these results are doubtful; see the notes after them.", "values": {"electron_mass_mₑ": 1.2, "electron_masses_by_direction_mₑ": {"at 3° from a": 0.95, "along b": 1.3, "at 3° from the normal to the ab plane": 1.4}, "electron_density_of_states_mass_mₑ": 1.1, "effective_density_of_conduction_states_at_300_K_per_cm3": 2.9e+19, "conduction_bottom_at": "Γ", "distance_to_the_next_conduction_band_eV": 0.26, "hole_mass_mₑ": 6.4, "hole_masses_by_direction_mₑ": {"along c": 2.4, "along b": 22, "normal to the bc plane": "over 50"}, "hole_density_of_states_mass_mₑ": 11, "effective_density_of_valence_states_at_300_K_per_cm3": 9e+20, "valence_top_at": "zone-boundary point k = (1, 0, 0)", "distance_to_the_next_valence_band_eV": 0.0}, "structure": {"cell": {"a": 20.326, "b": 6.074, "c": 8.228, "beta": 100.08}, "sites": [["Dy", "4e", 0, 0.1076, 0.25], ["Dy", "8f", 0.1101, 0.3886, 0.904], ["Dy", "8f", 0.194, 0.121, 0.3186], ["B", "8f", 0.1116, 0.0964, 0.5615], ["O", "8f", 0.0915, 0.2391, 0.4343], ["O", "8f", 0.0928, 0.1034, 0.7143], ["O", "8f", 0.159, 0.0591, 0.0382], ["F", "4e", 0, 0.4848, 0.25], ["F", "8f", 0.0313, 0.1798, 0.9833], ["F", "8f", 0.1323, 0.4242, 0.1838], ["F", "8f", 0.2111, 0.4248, 0.4808], ["F", "8f", 0.2236, 0.2252, 0.7882]], "relaxed_in": "r²SCAN", "starting_structure": "a calculated one from the Materials Project"}, "ground_state": {"method": "r²SCAN", "program": "our DFT code", "energy_above_hull_meV_per_atom": 12, "magnetic_order_without_4f_moments": "none"}, "notes_on_the_results": {"notes": ["The valence band comes within 0.02 eV of its top at Γ too.", "Holes, whose edge lies at the zone-boundary point k = (1, 0, 0): 2.40 mₑ along c, 22.2 along b and 130 normal to the bc plane, with a harmonic mean of 6.39. Their band comes within 0.02 eV of that edge at Γ, where the gap counts as direct. Their density-of-states mass, with all bands and valleys, is 10.8 mₑ. At the edge's own wavevector, the next band lies 0.02 eV lower. Among the states within 0.1 eV of the edge, that vertical distance falls to zero."], "on_the_method": {"known_error": "We have no test on bands as narrow as its holes', whose masses depend strongly on the functional, and whose real carriers often hop as small polarons."}}, "run_times": {"this_property": ["Our DFT code, r²SCAN single point with band energies, 6 runs (44 atoms, 25 k-points): from 10 s (bands at 1 k-point) to 94 s (bands at 320 k-points) on 16 vCPUs (AMD EPYC), summing to 5.2 min.", "BoltzTraP2, band interpolation and Boltzmann transport (44 atoms, 8 bands, 551 irreducible k-points): 6 s on 4 vCPUs (AMD EPYC).", "Together these used 83 vCPU-minutes."]}}